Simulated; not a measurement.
{"formula": "Y4Mg3Rh", "space_group": "P4/mmm", "property": "electric field gradients and quadrupole couplings", "method": {"name": "r²SCAN", "program": "dft", "known_error": "In our tests on 74 crystals, none a known magnet or with a U, 83 quadrupole couplings lay typically 10% from the measured ones, but small ones can be far off, and in four salts with nearly degenerate d orbitals Fe's Mössbauer splittings were mostly 1.6 to 3 times too large."}, "notes": ["The gradients are for atoms at rest. Vzz is the tensor's principal value of largest size. A coupling is the size of eQVzz/h, for the isotope's tabulated quadrupole moment Q (Stone, IAEA, INDC(NDS)-0833, 2021). A site's number counts its element's sites in the structure's order.", "The gradients are those of the magnetic state, whose order, uneven filling of the orbitals or slight distortion can give a site a gradient or an asymmetry that the structure's symmetry forbids. Where it makes a site's atoms differ, the largest is given. An NQR line leaves out the hyperfine field of that order, which would split it."], "caution": "Some of these results are doubtful; see the notes after them.", "structure": {"cell": {"a": 3.617, "c": 15.599}, "sites": [["Y", "2g", 0, 0, 0.131], ["Y", "2g", 0, 0, 0.3981], ["Mg", "1c", 0.5, 0.5, 0], ["Mg", "2h", 0.5, 0.5, 0.2612], ["Rh", "1d", 0.5, 0.5, 0.5]], "relaxed_in": "r²SCAN", "starting_structure": "a calculated one from the Alexandria database"}, "values": {"sites": {"Y1": {"Vzz_1e21_V_per_m2": null}, "Y2": {"Vzz_1e21_V_per_m2": 2.08, "asymmetry": 0.0}, "Mg1": {"Vzz_1e21_V_per_m2": 0.05, "asymmetry": 0.0, "Vzz_axis": "along c", "isotope": "25Mg", "quadrupole_coupling_size_MHz": 0.263, "highest_NQR_line_MHz": 0.079}, "Mg2": {"Vzz_1e21_V_per_m2": 0.19, "asymmetry": 0.0, "Vzz_axis": "along c", "isotope": "25Mg", "quadrupole_coupling_size_MHz": 0.91, "highest_NQR_line_MHz": 0.273}, "Rh": {"Vzz_1e21_V_per_m2": -1.84, "asymmetry": 0.0}}}, "ground_state": {"method": "r²SCAN", "program": "dft", "energy_above_hull_meV_per_atom": 34, "magnetic_order": "antiferromagnetic", "kind_of_order_is_decided_in_this_method": false}, "notes_on_the_results": {"notes": ["In 10²¹ V/m², Vzz comes out as +0.24 (asymmetry 0.00) at Y1. That isn't given as a value, since it changes much with the k-points.", "At Y2 and Rh, a coarser mesh of k-points may change the gradient by up to a quarter, or by 0.04 × 10²¹ V/m² where it is small.", "The remaining notes are on the crystal's structure and ground state.", "The magnetic order is undecided, since the lowest states are too close to rank with confidence. DFT often gives a metal weak moments that the real one lacks, so this one's may not be real."]}, "run_times": {"this_property": ["r²SCAN single point with electric field gradients, 2 runs (16 atoms, spin-polarised): 57 s (450 k-points) and 58 s (242 k-points) on 16 vCPUs."]}}